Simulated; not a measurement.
{"formula": "ZnTiO3", "space_group": "R3c", "property": "orbital make-up of the electronic states", "method": {"name": "r²SCAN, with Löwdin's projections of the states", "program": "our DFT code", "known_error": "In our tests on 61 crystals, our DFT code and VASP agreed within 0.05 eV on a centre and 1 point on a share nine times in ten, but another choice of orbitals often changes a share by 10 to 60% of itself, and typically moves a centre by 0.1 eV, or by 0.3 for an early metal's d and 0.7 for a metal's p."}, "notes": ["Our DFT code projects the states on free atoms' orbitals, made orthogonal by Löwdin's method, and our own script averages over energy, so counts and shares are approximate.", "A shell's centre is the mean energy of the middle 80% of its filled states, over all its element's atoms, and its marks are the means around their 10% and 90% points. Its count includes its share of the bonds, so a formally empty shell has one too.", "What a shell has below the lowest energy that is counted, as in the 2s bands of N, O and F, is left out, so its count can be short.", "In our tests against measurement (in arXiv:1505.05245 and arXiv:2007.11150), r²SCAN put the d states of Zn and Cd 1.6 to 3.2 eV too high.", "Energies are from the valence-band top, and states are counted down to −12 eV, or −17 for Zn 3d. A shell may have gaps between its marks, so its centre is a mean and needn't be a level. Weight in a distant band can pull a mark far out, and the centre too.", "The shares of the highest filled and the lowest empty state are means over any states that are degenerate with them. Those within 0.3 eV can differ, since a flatter band nearby can outweigh that state.", "The rest of the states lies in shells that aren't named, such as most elements' outer s, or in no orbital, as between the atoms. Most metals' empty p shells aren't projected on, so their neighbours' counts and shares take in part of that weight.", "The remaining notes are on the crystal's structure and ground state.", "A real form can lie above another if it is made at high pressure or temperature. DFT can also misrank two forms, as r²SCAN puts rutile above anatase, and hcp Co above bcc.", "In a wide-gap oxide of Ti, V, Nb, Ta, Mo or W, the gap in r²SCAN is typically 0 to 15% below the measured edge of absorption, by our tests."], "structure": {"cell": {"a": 5.084, "c": 13.745}, "sites": [["Zn", "6a", 0, 0, 0], ["Ti", "6a", 0, 0, 0.2206], ["O", "18b", 0.0431, 0.3434, 0.2833]], "relaxed_in": "r²SCAN", "starting_structure": "a calculated one from the Materials Project"}, "values": {"filled_shells": {"Zn 3d": {"electrons_per_atom": 9.9, "centre_eV": -4.32, "lower_mark_eV": -5.3, "upper_mark_eV": -2.1}, "Ti 3d": {"electrons_per_atom": 2.0, "centre_eV": -3.28, "lower_mark_eV": -5.3, "upper_mark_eV": -1.0}, "O 2p": {"electrons_per_atom": 5.0, "centre_eV": -2.58, "lower_mark_eV": -5.2, "upper_mark_eV": -0.5}}, "shares_within_0.3_eV_of_the_valence_band_top_percent": {"O 2p": 80, "Zn 3d": 15, "Ti 3d": 3, "the rest": 2}, "shares_within_0.3_eV_of_the_conduction_band_bottom_percent": {"Ti 3d": 86, "O 2p": 10, "the rest": 4}, "shares_of_the_highest_filled_state_percent": {"O 2p": 85, "Zn 3d": 13, "Ti 3d": 1, "the rest": 1}, "shares_of_the_lowest_empty_state_percent": {"Ti 3d": 89, "O 2p": 7, "the rest": 3}}, "ground_state": {"method": "r²SCAN", "program": "our DFT code", "energy_above_hull_meV_per_atom": 35, "magnetic_order": "none"}, "notes_on_the_results": {"notes": ["The remaining notes are on the crystal's structure and ground state.", "Another structure of this formula, one from the Materials Project in space group R-3, lies 26 meV per atom below the crystal."]}, "run_times": {"this_property": ["Our DFT code, r²SCAN single point with density of states (10 atoms, 6×6×6 k-mesh, 13×13×13 k-mesh for the density of states): 10 s on 16 vCPUs (AMD EPYC)."]}}